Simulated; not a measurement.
{"formula": "Ce7FeBr12", "space_group": "R-3", "property": "a calculation that gave no result", "of": {"calculation": "Bader's analysis"}, "method": {"name": "Bader's analysis, for the crystal as relaxed in r²SCAN+rVV10", "program": "dft"}, "notes": ["The remaining notes are on the crystal's structure and ground state.", "r²SCAN leaves the 4f electron of trivalent Ce at the Fermi level, which can make an insulator a metal. A partly filled 4f shell has several states in r²SCAN, and a calculation can end in one that is up to 0.1 eV per atom above the lowest.", "Beside the open 4f shell of trivalent Ce, Eu or Yb, the gap in r²SCAN+rVV10 usually opens at the 4f levels, and was 4 to 8 times too narrow in our tests on five oxides.", "r²SCAN+rVV10 can choose the wrong magnetic order, or give one to a crystal that really has none.", "r²SCAN puts the magnetic metals Cr, Fe and Co too low in energy beside many of their compounds, so this crystal's energy above the hull may be too high."], "structure": {"cell": {"a": 15.012, "c": 10.377}, "sites": [["Ce", "3a", 0, 0, 0], ["Ce", "18f", 0.0422, 0.1631, 0.3452], ["Fe", "3b", 0, 0, 0.5], ["Br", "18f", 0.0217, 0.5875, 0.1607], ["Br", "18f", 0.0495, 0.1874, 0.8411]], "relaxed_in": "r²SCAN+rVV10", "starting_structure": "a calculated one from the Alexandria database"}, "ground_state": {"method": "r²SCAN+rVV10", "program": "dft", "energy_above_hull_meV_per_atom": 16, "magnetic_order": "antiferromagnetic", "kind_of_order_is_decided_in_this_method": false}, "notes_on_the_results": {"notes": ["The DFT code has no result, since this run didn't finish.", "The remaining notes are on the crystal's structure and ground state.", "Against the structure on which the magnetic orders were first compared, the lowest one's relaxation shifts atoms by up to 0.05 Å."]}, "run_times": {"this_calculation": ["r²SCAN+rVV10 single point with Bader charges, with its SCF unconverged, 2 runs (40 atoms, 80 k-points, spin-polarised): 2.3 to 2.8 h each on 16 vCPUs (Intel Xeon).", "r²SCAN+rVV10 single point with Bader charges, out of memory (40 atoms, 80 k-points, spin-polarised): 3 s on 32 vCPUs (Intel Xeon).", "Together these used 82 vCPU-hours."]}}